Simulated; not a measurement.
{"formula": "Nb12Rh3Ir", "space_group": "Pmmm", "property": "optical response and colour of a metal", "method": {"name": "r²SCAN", "program": "dft", "known_error": "In our tests on 21 metals, its reflectance near 633 nm missed the measured one by 4 percentage points in the median, but by 19 to 28 in copper, TiN and AuAl₂, and in an earlier test by 38 in VN."}, "notes": ["The spectrum is that of independent particles, without local fields or spin–orbit coupling. The free electrons' damping isn't calculated, but taken as 0.1 eV. The transitions between bands are smeared by 0.1 eV, and their lifetimes, which would smooth peaks and dips, are left out.", "A reflectance is a flat surface's at normal incidence, and the colour is that of its mirror reflection in daylight. They and ε are means over polarisations. The film is free-standing and has that mean ε, and the sunlight is AM1.5G. The sphere is far smaller than the wavelength, and a value for a range is a mean over photon energy.", "The lowest plasmon is taken as the first energy at which ε₁ rises through zero with an ε₂ under 2, or under 5 if that zero is sharp. The strongest peak of energy loss can lie far higher. Over 8 eV ε₁ often grazes zero, so the plasmon can be many eV wide, and another zero could have counted. Its energy hasn't been tested against measurement."], "structure": {"cell": {"a": 5.149, "b": 5.15, "c": 10.296}, "sites": [["Nb", "2i", 0.2499, 0, 0], ["Nb", "2j", 0.2506, 0, 0.5], ["Nb", "2r", 0, 0.5, 0.1249], ["Nb", "2r", 0, 0.5, 0.375], ["Nb", "4v", 0.5, 0.2502, 0.2505], ["Rh", "1f", 0.5, 0.5, 0], ["Rh", "2q", 0, 0, 0.2497], ["Ir", "1h", 0.5, 0.5, 0.5]], "relaxed_in": "r²SCAN", "starting_structure": "a guess, made by putting other elements into another crystal's structure, and relaxing or resizing it with learned potentials"}, "values": {"unscreened_plasma_energy_of_free_electrons_eV": 3.82, "polarisation_of_plasmon_and_onset": "none, as they are those of the mean ε", "lowest_plasmon_eV": 10.69, "interband_onset_eV": null, "reflectance_percent": {"450 nm": 65, "550 nm": 67, "633 nm": 65, "650 nm": 66}, "permittivity_at_633_nm": {"ε1": -5.4, "ε2": 37}, "interband_ε2": {"0.5 eV": 105, "0.75 eV": 82, "1 eV": 63, "1.25 eV": 52, "1.5 eV": 53, "2 eV": 36, "3 eV": 19, "5 eV": 13}, "plasmonic_quality_−ε1/ε2_at_633_nm": 0.15, "colour_CIELAB": {"L*": 85, "a*": -2, "b*": 1, "C*": 2}, "sunlight_absorbed_by_an_opaque_piece_percent": 33, "daylight_through_a_10_nm_film_percent": 11, "width_of_hyperbolic_range_eV": 0.0, "absorption_of_a_small_sphere_in_water_um2_per_um3": {"400 to 700 nm": 9.2, "700 to 1350 nm": 2.7}, "mean_interband_ε2_from_800_to_2500_nm": 68}, "ground_state": {"method": "r²SCAN", "program": "dft", "energy_above_hull_meV_per_atom": 0, "magnetic_order": "none"}, "notes_on_the_results": {"notes": ["The mean ε₁ first rises through zero at 0.40 eV, but with an ε₂ of 129 that is too damped to count as a plasmon. The lowest zero that is sharp, or has little loss, is the plasmon at 10.69 eV.", "Up to 8 eV, the mean ε₂ of the transitions between bands has a local peak of 14 at 4.6 eV. It is already over 1 at 0.3 eV, the lowest energy that is looked at, so no onset is given. A clear window, in which it stays under 1 just above the plasmon, is looked for only where the plasmon lies under 5 eV.", "The absorption of a small sphere of it in water has no strong, clear peak between 0.5 and 5 eV, but rises to 40 μm² per μm³ by 5 eV. The sphere's plasmon needs ε₁ near −3.5 and a small ε₂."]}, "run_times": {"this_property": ["r²SCAN single point with independent-particle optics (16 atoms, 216 k-points, 275 bands, k·p interpolation between the k-points): 6.3 min on 4 vCPUs (AMD EPYC)."]}}